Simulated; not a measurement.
{"formula": "K2B12H12", "space_group": "Fm-3", "property": "elastic stiffness", "method": {"name": "r²SCAN, from the stresses under strains of about 1% with the atoms relaxed, at 0 K", "program": "dft", "known_error": "In our tests of r²SCAN on semiconductors and insulators without moments, the bulk modulus was typically 6% from the measured one (167 crystals), and the shear modulus 4%, mostly too high (57)."}, "notes": ["The constants are the independent ones, in Voigt's notation.", "The first three moduli are a polycrystal's, as Hill's means of Reuss's and Voigt's bounds, and they give the sound speeds and the Debye temperature. The hydrostatic bulk modulus is a single crystal's, in the limit of zero pressure. The minimum conductivity is Cahill's estimate of what vibrations alone would carry in the same solid fully disordered, at high temperature, and isn't the crystal's.", "An elastically stable crystal can still have unstable vibrations.", "The remaining notes are on the crystal's structure and ground state.", "The gap in r²SCAN is typically 20 to 30% too narrow, by our tests."], "values": {"bulk_modulus_GPa": 13.2, "shear_modulus_GPa": 5.9, "young_modulus_GPa": 15.3, "poisson_ratio": 0.31, "elastically_stable": true, "elastic_constants_GPa": {"C11": 22.4, "C12": 8.6, "C44": 5.3}, "density_g_per_cm3": 1.24, "hydrostatic_bulk_modulus_GPa": 13.2, "bulk_modulus_bounds_GPa": [13.2, 13.2], "shear_modulus_bounds_GPa": [5.8, 5.9], "universal_anisotropy_index": 0.12, "bulk_over_shear_modulus": 2.24, "young_moduli_along_x_y_z_GPa": [17.6, 17.6, 17.6], "linear_compressibilities_along_x_y_z_per_TPa": [25.3, 25.3, 25.3], "longitudinal_sound_speed_km_per_s": 4.11, "transverse_sound_speed_km_per_s": 2.17, "mean_sound_speed_km_per_s": 2.43, "debye_temperature_K": 322, "minimum_lattice_thermal_conductivity_W_per_m_K": 0.93}, "structure": {"cell": {"a": 10.551}, "sites": [["K", "8c", 0.25, 0.25, 0.25], ["B", "48h", 0, 0.0837, 0.1363], ["H", "48h", 0, 0.1414, 0.2339]], "relaxed_in": "r²SCAN", "starting_structure": "a measured one from the Crystallography Open Database"}, "ground_state": {"method": "r²SCAN", "program": "dft", "energy_above_hull_meV_per_atom": 0, "magnetic_order": "none"}, "run_times": {"this_property": ["r²SCAN relaxation in a fixed cell for the elastic constants, 3 runs (26 atoms, 4×4×4 k-mesh): from 5 s (1 step) to 12 s (5 steps) on 16 vCPUs (AMD EPYC), summing to 28 s."]}}